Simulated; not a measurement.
{"formula": "Ga2SnO4", "space_group": "Ama2", "property": "spontaneous polarisation and its reversal", "method": {"name": "r²SCAN, by the Berry phase along a path from a relaxed non-polar structure, at 0 K", "program": "The DFT code, with our own scripts for that structure, the path, the branch and the barrier", "known_error": "In our tests on 22 ferroelectric phases, the polarisation at 0 K was typically 28% from the one measured at finite temperature and usually too high, by half or more in all five with barriers under 5 meV per atom. At worst it was 6.6 times the measured one in SrBi₂Ta₂O₉ and 3.5 times in Sn₂P₂S₆, or 1.9 and 2.3 times other published values, which we took up only after seeing those misses. No measurement tests the barrier or the field."}, "notes": ["The polarisation is the change from the reference, a non-polar structure halfway to the reversed crystal, on the one branch that the Berry phase follows over 7 points of a path from there to the crystal, which are interpolated and not relaxed. It is the charge that this route carries, and one that moves other atoms, or turns whole molecules, can give another size or the opposite sign.", "The reference was relaxed with its symmetry held, and is given with its own axes, origin and order of sites.", "The shifts of the crystal's sites run from the reference to the crystal, and are measured from the mean of the O atoms.", "The reference is the top of the path. Another route could be easier.", "The ideal field comes from the path's steepest slope of the energy against the polarisation, with the whole crystal turning over at once. Real crystals switch at far lower fields, by moving the walls between domains, if they don't break down first.", "Of five far references that were found, DFT was given only the two that a learned potential, PET-OMat, chose after relaxing each itself. No value here is the potential's.", "Where a cation has a lone pair, as Pb, Bi and Sn can, r²SCAN can greatly overstate the polar distortion, as it did in PbTiO₃ and Sn₂P₂S₆.", "Beside a near reference, a far one is taken for the top of the polar well only where a firm path with a low barrier leads to it.", "The values leave out spin–orbit coupling.", "The remaining notes are on the crystal's structure and ground state.", "The gap in r²SCAN is typically 20 to 30% too narrow, by our tests."], "caution": "Some of these results are doubtful; see the notes after them.", "structure": {"cell": {"a": 8.456, "b": 9.568, "c": 5.162}, "sites": [["Ga", "8c", 0.0514, 0.1704, 0], ["Sn", "4b", 0.25, 0.0469, 0.4752], ["O", "4a", 0, 0, 0.1324], ["O", "4b", 0.25, 0.1855, 0.158], ["O", "8c", 0.07, 0.1895, 0.647]], "relaxed_in": "r²SCAN", "starting_structure": "a calculated one, made by putting other elements into a structure from the Materials Project or the Crystallography Open Database and relaxing it with the learned potential PET-OMat"}, "values": {"spontaneous_polarisation_μC_per_cm2": 102, "switching_barrier_upper_bound_meV_per_atom": 180, "polar_well_depth_upper_bound_meV_per_atom": 180, "ideal_switching_field_upper_bound_MV_per_cm": 57.7, "its_components_along_the_axes_μC_per_cm2": {"c": -102}, "quanta_between_branches_μC_per_cm2": {"c": 39.6}, "shifts_along_the_polarisation_Å": {"Ga": 0.75, "Sn": 0.88, "O1": 0.07, "O2": -0.06, "O3": 0.0}, "reference_band_gap_eV": 3.29, "reference_energy_above_the_crystal_meV_per_atom": 180, "reference_structure": {"space_group": "Cmcm", "cell": {"a": 4.045, "b": 10.604, "c": 9.369}, "sites": [["Ga", "8f", 0, 0.1636, 0.0475], ["Sn", "4c", 0, 0.5422, 0.25], ["O", "4a", 0, 0, 0], ["O", "4c", 0, 0.1455, 0.25], ["O", "8f", 0, 0.3116, 0.5613]]}}, "ground_state": {"method": "r²SCAN", "program": "dft", "energy_above_hull_meV_per_atom": 69, "magnetic_order": "none"}, "notes_on_the_results": {"notes": ["The path has a gap at every point that was calculated.", "The search went on to far references, which take a large shear, or a shift of over 1.2 Å for some atom or 0.56 Å as a root mean square. Their paths' values are printed only for comparison, since a real crystal may well not switch by so long a route.", "A far one, in space group C2/m, lies 75.1 meV per atom above the crystal. Its unrelaxed path's barrier is 604 meV per atom, and it carries 36.9 μC/cm².", "A far one, in space group P2/m, lies 557 meV per atom above the crystal. It gives no polarisation, since it has no gap, or one under 0.15 eV, in r²SCAN (whose gaps are usually too narrow)."]}, "run_times": {"this_property": ["r²SCAN relaxation, 2 runs (14 atoms, 48 k-points): 11 s (2 steps) and 22 s (11 steps) on 4 vCPUs (AMD EPYC).", "r²SCAN relaxation, 6 runs (14 atoms): from 7 s (60 k-points, 2 steps) to 29 s (210 k-points, 9 steps) on 16 vCPUs (AMD EPYC), summing to 1.8 min.", "r²SCAN single point (14 atoms, 192 k-points): 19 s on 4 vCPUs (AMD EPYC).", "r²SCAN single point with band energies, 4 runs (14 atoms): from 9 s (48 k-points, bands at 14 k-points) to 17 s (48 k-points, bands at 72 k-points) on 4 vCPUs (AMD EPYC), summing to 51 s.", "r²SCAN single point with band energies, 2 runs (14 atoms, 60 k-points): 7 s (bands at 45 k-points) and 16 s (bands at 195 k-points) on 16 vCPUs (AMD EPYC).", "r²SCAN single point with Berry-phase polarisation, 18 runs (14 atoms): from 37 s (108 k-points) to 79 s (100 k-points) on 4 vCPUs (AMD EPYC), summing to 18 min.", "The learned potential PET-OMat, screening of polarisation-switching paths (14 atoms, 5 paths): 19 s on 4 vCPUs (AMD EPYC).", "Together these used 1.9 vCPU-hours."]}}